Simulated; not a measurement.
{"formula": "Ti6RuSb2", "space_group": "P-62m", "property": "electric field gradients and quadrupole couplings", "method": {"name": "r²SCAN", "program": "dft", "known_error": "In our tests on 74 crystals, none a known magnet or with a U, 83 quadrupole couplings lay typically 10% from the measured ones, but small ones can be far off, and in four salts with nearly degenerate d orbitals Fe's Mössbauer splittings were mostly 1.6 to 3 times too large."}, "notes": ["The gradients are for atoms at rest. Vzz is the tensor's principal value of largest size. A coupling is the size of eQVzz/h, for the isotope's tabulated quadrupole moment Q (Stone, IAEA, INDC(NDS)-0833, 2021). A site's number counts its element's sites in the structure's order.", "Spin–orbit coupling is left out, which can move the gradients at and beside Sb. In our tests it moved some heavy elements' by next to nothing, and Bi's in Bi₂Se₃ by over half.", "The gradients are those of the magnetic state, whose order, uneven filling of the orbitals or slight distortion can give a site a gradient or an asymmetry that the structure's symmetry forbids. Where it makes a site's atoms differ, the largest is given. An NQR line leaves out the hyperfine field of that order, which would split it."], "caution": "Some of these results are doubtful; see the notes after them.", "values": {"sites": {"Ti1": {"Vzz_1e21_V_per_m2": 2.99, "asymmetry": 0.62, "isotope": "49Ti", "quadrupole_coupling_size_MHz": 17.9, "highest_NQR_line_MHz": 3.67}, "Ti2": {"Vzz_1e21_V_per_m2": -1.91, "asymmetry": 0.8, "isotope": "49Ti", "quadrupole_coupling_size_MHz": 11.4, "highest_NQR_line_MHz": 2.28}, "Ru": {"Vzz_1e21_V_per_m2": 17.4, "asymmetry": 0.01, "isotope": "101Ru", "quadrupole_coupling_size_MHz": 194, "highest_NQR_line_MHz": 58.1}, "Sb": {"Vzz_1e21_V_per_m2": 5.93, "asymmetry": 0.01, "Vzz_axis": "along c", "isotope": "121Sb", "quadrupole_coupling_size_MHz": 77.9, "highest_NQR_line_MHz": 23.4}}}, "structure": {"cell": {"a": 7.386, "c": 3.407}, "sites": [["Ti", "3f", 0.3959, 0, 0], ["Ti", "3g", 0.7515, 0, 0.5], ["Ru", "1a", 0, 0, 0], ["Sb", "2d", "1/3", "2/3", 0.5]], "relaxed_in": "r²SCAN", "starting_structure": "a calculated one from the Open Quantum Materials Database"}, "ground_state": {"method": "r²SCAN", "program": "dft", "energy_above_hull_meV_per_atom": 92, "magnetic_order": "antiferromagnetic", "kind_of_order_is_decided_in_this_method": false}, "notes_on_the_results": {"notes": ["By Löwdin's projections, Sb's p orbital along the axis of Vzz holds 1.23 electrons, and the two across it 1.33 each on average. These counts move charge from anions to cations, so they compare only between sites with like neighbours, and to about 0.03 electron. In our tests an imbalance of under 0.2 electron followed the gradient poorly.", "At Ti1, Ti2 and Ru, a coarser mesh of k-points may change the gradient by up to a quarter, or by 0.04 × 10²¹ V/m² where it is small.", "The remaining notes are on the crystal's structure and ground state.", "The magnetic order is undecided, since the lowest states are too close to rank with confidence. DFT often gives a metal weak moments that the real one lacks, so this one's may not be real."]}, "run_times": {"this_property": ["r²SCAN single point with electric field gradients, 2 runs (18 atoms, spin-polarised): 1.9 min (300 k-points) and 2.7 min (640 k-points) on 16 vCPUs.", "r²SCAN single point (18 atoms, 392 k-points, spin-polarised): 99 s on 16 vCPUs (AMD EPYC).", "Together these used 1.7 vCPU-hours."]}}